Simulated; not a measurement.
{"formula": "CuZnP4O12", "space_group": "C2/c", "property": "Bader charges", "method": {"name": "r²SCAN+U (U = 3 eV on Cu), with Bader's analysis of the density", "program": "our DFT code", "known_error": "In our tests on over 100 crystals, our DFT code's and VASP's mean charges of an element differed by 0.01 e in the median, and by about 0.3 e at most, in perchlorates, where our DFT code's match a calculation with all the electrons."}, "notes": ["Sites are numbered by element in the order of the structure's list, and are given only where an element's atoms differ by 0.05 e or more.", "A Bader charge is not an oxidation state: in a salt it's usually smaller, and in an alloy it also counts how the atoms share the space.", "Our own script averages the atoms' charges, and gives any maximum of the density on a bond between two like atoms of a non-metal or metalloid to those atoms.", "The remaining notes are on the crystal's structure and ground state.", "In our tests on ten oxides and oxychlorides of divalent Cu, the gap in r²SCAN with a U missed measured ones by 0.4 eV on average, and was from 1.0 too narrow to 0.4 too wide.", "r²SCAN+U can choose the wrong magnetic order, or give one to a crystal that really has none."], "structure": {"cell": {"a": 12.178, "b": 8.193, "c": 9.668, "beta": 118.99}, "sites": [["Cu", "4c", 0.25, 0.25, 0], ["Zn", "4e", 0, 0.5557, 0.25], ["P", "8f", 0.0091, 0.2372, 0.4742], ["P", "8f", 0.1956, 0.0014, 0.6949], ["O", "8f", 0.0398, 0.3825, 0.4107], ["O", "8f", 0.0386, 0.2549, 0.9096], ["O", "8f", 0.088, 0.1253, 0.1701], ["O", "8f", 0.1313, 0.1234, 0.549], ["O", "8f", 0.205, 0.4136, 0.8278], ["O", "8f", 0.2384, 0.0817, 0.8488]], "relaxed_in": "r²SCAN+U (U = 3 eV on Cu)", "starting_structure": "a calculated one from the Materials Project"}, "values": {"mean_charges_e": {"Cu": 1.4, "Zn": 1.51, "P": 3.89, "O": -1.54}, "charges_of_unlike_sites_e": {"O1": -1.51, "O2": -1.52, "O3": -1.6, "O4": -1.6, "O5": -1.49, "O6": -1.5}, "mean_basin_volumes_Å3": {"Cu": 8.8, "Zn": 8.8, "P": 2.8, "O": 15.1}}, "ground_state": {"method": "r²SCAN+U", "program": "our DFT code", "energy_above_hull_meV_per_atom": 7, "magnetic_order": "antiferromagnetic"}, "run_times": {"this_property": ["Our DFT code, r²SCAN+U single point with Bader charges (36 atoms, 100 k-points, spin-polarised): 94 s on 16 vCPUs (AMD EPYC)."]}}